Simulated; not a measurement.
{"formula": "BiSBr", "space_group": "Pnma", "property": "refractive index and optical absorption", "method": {"name": "r²SCAN+rVV10 by independent particles, moved to HSE06's gap, without excitons, local fields, phonons or spin–orbit coupling", "program": "dft", "known_error": "In our tests on 54 crystals with direct gaps over 1.2 eV, it missed the refractive index measured below the gap by 3% on average, while Abbe numbers were about a quarter too high, and absorption near the edge was often only half the measured."}, "notes": ["Local fields would lower the index and the absorption most for light polarised perpendicular to its chains. If p, d or f levels of Bi form a band edge, spin–orbit coupling mixes them, which can brighten a weak or forbidden transition, though not one that parity forbids, and can shrink the spread between polarisations.", "The onsets share the error of HSE06's gap. In our tests on 56 compounds of Tl, Pb or Bi, HSE06 without spin–orbit coupling missed the measured gap by 0.5 eV on average, and was usually too wide.", "Coordinates of k are in the reciprocal axes of the conventional cell.", "The remaining notes are on the crystal's structure and ground state.", "Without spin–orbit coupling, the gap in r²SCAN+rVV10 of a compound of Pb, Bi or Po can be far wider than the real one, as it is in PbTe and Bi₂Te₃.", "With spin–orbit coupling a gap in r²SCAN+rVV10 is usually too narrow, so it needn't be nearer the real one than the gap without."], "caution": "Some of these results are doubtful; see the notes after them.", "structure": {"cell": {"a": 8.23, "b": 4.06, "c": 9.821}, "sites": [["Bi", "4c", 0.1366, 0.25, 0.132], ["S", "4c", 0.3344, 0.25, 0.4483], ["Br", "4c", 0.0106, 0.25, 0.6742]], "relaxed_in": "r²SCAN+rVV10", "starting_structure": "a calculated one from the Materials Project"}, "values": {"refractive_index_at_long_wavelengths": 2.8, "electronic_permittivity": 7.82, "refractive_index_at_589_nm": 3.06, "refractive_index_at_589_nm_by_polarisation": {"along a": 2.88, "along b": 3.2, "along c": 3.08}, "birefringence_at_long_wavelengths": 0.248, "birefringence_at_589_nm": 0.32, "abbe_number": 8.2, "onset_of_direct_absorption_at_1_per_μm_eV": 2.83, "onset_above_band_gap_eV": 0.16, "onset_of_direct_absorption_at_10_per_μm_eV": 3.34, "direct_absorption_at_589_nm_per_μm": 0, "efficiency_of_an_ideal_solar_cell_0.5_μm_thick_by_direct_absorption_percent": 6.1}, "ground_state": {"method": "r²SCAN+rVV10", "program": "dft", "energy_above_hull_meV_per_atom": 0, "magnetic_order": "none"}, "notes_on_the_results": {"notes": ["Every transition is moved up by 0.48 eV, which makes the least direct gap 2.82 eV, as in HSE06. The band gap in HSE06 is 2.67 eV, and without phonons nothing is absorbed between the two.", "The transition across r²SCAN+rVV10's least direct gap, at a point near k = (0.25, 0, 0.33), is weak: its Kane energy 2|p|²/m is 0.98 eV, as a mean over polarisations (0.79 along a, 0.00 along b and 2.2 along c). The first transition at that point whose mean Kane energy is 1 eV or more lies 0.63 eV higher.", "Some polarisation reaches 1 per μm at 2.82 eV, and at 3.11 eV all of them do, a spread of 0.29 eV. By axis, it is first reached at 2.84 eV along a, 3.11 eV along b and 2.82 eV along c.", "Up to 10 eV, the mean ε₂, smoothed, has a peak of 18 at 4.6 eV.", "Sunlight (AM1.5G) offers 4.3 mA/cm² above the band gap of 2.67 eV, of which a film 500 nm thick on a mirror, with no reflection at its front, absorbs 2.8 by direct transitions. With only the radiative loss of a perfect absorber with that gap, a film's efficiency would be 6.1%.", "Spin–orbit coupling, which is left out, narrows the least direct gap by 0.71 eV, and may move the onsets by as much. The Abbe number would be lower, with the edge so near to blue light. A solar cell's efficiency could be far from this one."]}, "run_times": {"this_property": ["HSE06 single point with band energies (12 atoms, 32 k-points, bands at 5 k-points): 15 s on 16 vCPUs (AMD EPYC).", "r²SCAN+rVV10 single point with independent-particle optics, 2 runs (12 atoms, 60 k-points): 23 s (1 k-point for the optics, 23 empty bands) and 3.8 min (59 empty bands) on 4 vCPUs (AMD EPYC).", "Together these used 21 vCPU-minutes."]}}